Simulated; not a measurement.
{"formula": "Ce5B2N6", "space_group": "C2/m", "property": "magnetic ground state among collinear orders", "method": {"name": "r²SCAN", "program": "dft", "known_error": "On compounds of Ce, Yb and the actinides in our tests, it told rightly whether a magnet has a net moment or is an antiferromagnet in 29 of 41, and gave moments to 30 of 43 that have no magnetic order."}, "notes": ["The moments are spins alone, and a site's is that within a sphere whose radius is about 0.4 of its atom's shortest bond.", "A label such as Ce1 counts that element's sites, in the structure's order.", "The polarisation is averaged over about 0.1 eV.", "r²SCAN leaves the 4f electron of trivalent Ce at the Fermi level, which can make an insulator a metal. A partly filled 4f shell has several states in r²SCAN, and a calculation can end in one that is up to 0.1 eV per atom above the lowest.", "r²SCAN can give a metal moments that are too large, or that the real one lacks, and can choose the wrong order.", "The moment on Ce is the spin alone, without the orbital moment, which opposes the spin and is usually larger."], "caution": "Some of these results are doubtful; see the notes after them.", "structure": {"cell": {"a": 12.173, "b": 3.576, "c": 8.795, "beta": 105.8}, "sites": [["Ce", "2a", 0, 0, 0], ["Ce", "4i", 0.3082, 0, 0.1828], ["Ce", "4i", 0.377, 0, 0.6248], ["B", "4i", 0.0547, 0, 0.588], ["N", "4i", 0.0277, 0, 0.7427], ["N", "4i", 0.1755, 0, 0.5836], ["N", "4i", 0.3462, 0, 0.9215]], "relaxed_in": "r²SCAN", "starting_structure": "a calculated one, made by putting other elements into a structure from the Materials Project or the Crystallography Open Database and relaxing it with the learned potential PET-OMat"}, "values": {"magnetic_order": "ferromagnetic", "kind_of_order_is_decided_in_this_method": false, "net_moment_μB_per_formula_unit": 4.01, "magnetisation_T": 0.25, "site_moments_μB": {"Ce1": 0.54, "Ce2": 0.74, "Ce3": 0.61, "N3": -0.05}, "spin_polarisation_at_fermi_level_percent": 66, "list_of_orders": [{"order": "parallel spins", "energy_meV_per_magnetic_atom": 0}, {"order": "spins opposed in all of the Ce2–Ce2 pairs at 3.61 Å, 2/3 of the Ce1–Ce2 pairs at 3.65 Å, none of the Ce3–Ce3 pairs at 3.73 Å, none of the Ce1–Ce2 pairs at 5.12 Å, half of the Ce2–Ce3 pairs at 5.18 Å and all at 5.20 Å", "energy_meV_per_magnetic_atom": 2.6}, {"order": "spins opposed in none of the Ce2–Ce2 pairs at 3.61 Å, none of the Ce1–Ce2 pairs at 3.65 Å, all of the Ce3–Ce3 pairs at 3.73 Å, none of the Ce1–Ce2 pairs at 5.12 Å, half of the Ce2–Ce3 pairs at 5.18 Å and none at 5.20 Å", "energy_meV_per_magnetic_atom": 4.2}, {"order": "spins opposed in all of the Ce2–Ce2 pairs at 3.61 Å, 1/3 of the Ce1–Ce2 pairs at 3.65 Å, all of the Ce3–Ce3 pairs at 3.73 Å, all of the Ce1–Ce2 pairs at 5.12 Å, all of the Ce2–Ce3 pairs at 5.18 Å and all at 5.20 Å", "energy_meV_per_magnetic_atom": 11.8}]}, "ground_state": {"method": "r²SCAN", "program": "dft", "energy_above_hull_meV_per_atom": 0}, "notes_on_the_results": {"notes": ["By their coarse meshes of k-points, the list's energies can be several meV off.", "The magnetic order is undecided, since the lowest states are too close to rank with confidence. One of them has opposed spins and no net moment, and the values are for another. The pairs that N bridges at over 140° are Ce–N–Ce at 5.12 to 5.20 Å (169 to 177°).", "This is the lowest state found from 33 collinear starts. The list's distances and energies, per Ce, are from rougher runs with fewer k-points, on the structure relaxed from parallel spins. With the two compared states relaxed and with the full k-points, the best other state lies 2.2 meV per Ce higher. The list leaves out further states, from +5.4 up."]}}